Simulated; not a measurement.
{"formula": "Al2S3", "space_group": "I4_1/amd", "property": "Seebeck coefficient against doping and temperature", "of": {"carriers": "holes"}, "method": {"name": "Boltzmann equation at a constant relaxation time, on r²SCAN's bands with spin–orbit coupling", "program": "The DFT code and BoltzTraP2 26.3.1", "known_error": "In our only tests with gaps over 1 eV in r²SCAN, on three oxides and TiCoSb, whose gaps reach 2.2 eV, it fell short of all 14 measured coefficients, typically by a third. Our checks add no k-points between the lines that a note describes, so a value can occasionally be off by several times what they show, above all where many bands cross near an edge, as in a supercell."}, "notes": ["Each mass is that of one parabolic band with as many holes and the same conductivity or Seebeck coefficient.", "While one sign of carrier conducts, the coefficient depends on how the relaxation time changes with energy, and not on its length. The second set of values has scattering in proportion to the density of states, which in doped crystals missed measurements by more, nearly always falling short, and sometimes had the wrong sign.", "The highest power factor is sought among the dopings of 10¹⁷ to 10²¹ per cm³ that give the coefficient the carriers' own sign, and leave the Fermi level within 0.5 eV of the gap.", "Doping only moves the Fermi level in the static crystal's bands, which is crude at 10²¹ per cm³. Phonon drag and polarons are left out, and whether the crystal can be so doped or so heated isn't calculated.", "The remaining notes are on the crystal's structure and ground state.", "The gap in r²SCAN is typically 20 to 30% too narrow, by our tests."], "caution": "Some of these results are doubtful; see the notes after them.", "values": {"net_doping_per_cm3": [1e+18, 1e+19, 1e+20, 1e+21], "seebeck_coefficient_microvolt_per_K": {"300 K": [636, 438, 240, 47], "600 K": [682, 484, 284, 75], "900 K": [702, 503, 303, 93]}, "seebeck_coefficient_with_scattering_by_density_of_states_microvolt_per_K": {"300 K": [635, 437, 242, 75], "600 K": [701, 503, 305, 100], "900 K": [722, 523, 324, 110]}, "seebeck_coefficient_by_axis_microvolt_per_K": {"a": {"300 K": [636, 438, 240, 47], "600 K": [682, 483, 284, 75], "900 K": [701, 502, 303, 92]}, "c": {"300 K": [714, 515, 311, 146], "600 K": [832, 634, 436, 235], "900 K": [873, 675, 474, 251]}}, "conductivity_over_relaxation_time_1e18_per_ohm_m_s": {"300 K": [0.023, 0.23, 2.3, 20], "600 K": [0.021, 0.21, 2.1, 18], "900 K": [0.019, 0.19, 1.9, 16]}, "conductivity_over_relaxation_time_by_axis_1e18_per_ohm_m_s": {"a": {"300 K": [0.035, 0.35, 3.5, 30], "600 K": [0.032, 0.31, 3.1, 27], "900 K": [0.028, 0.28, 2.8, 24]}, "c": {"300 K": [5.4e-05, 0.00055, 0.006, 0.099], "600 K": [0.00012, 0.0012, 0.012, 0.23], "900 K": [0.00023, 0.0023, 0.024, 0.4]}}, "fermi_level_below_the_valence_band_top_eV": {"300 K": [-0.14, -0.08, -0.02, 0.11], "600 K": [-0.32, -0.2, -0.07, 0.11], "900 K": [-0.51, -0.33, -0.14, 0.1]}, "conductivity_mass_in_electron_masses": {"300 K": [1.2, 1.2, 1.2, 1.4], "600 K": [1.3, 1.3, 1.4, 1.6], "900 K": [1.5, 1.5, 1.5, 1.7]}, "seebeck_mass_in_electron_masses": {"300 K": [3.0, 3.0, 2.9, 1.6], "600 K": [2.2, 2.1, 2.1, 1.3], "900 K": [1.7, 1.7, 1.6, 1.1]}, "highest_power_factor_over_relaxation_time_1e10_W_per_m_K2_s": {"300 K": 15, "600 K": 21, "900 K": 23}, "doping_at_that_power_factor_per_cm3": {"300 K": 2e+20, "600 K": 3e+20, "900 K": 4e+20}, "seebeck_coefficient_at_that_power_factor_microvolt_per_K": {"300 K": 175, "600 K": 186, "900 K": 191}, "gap_of_these_bands_eV": 2.07}, "structure": {"origin_choice": 2, "cell": {"a": 7.049, "c": 29.966}, "sites": [["Al", "8c", 0, 0, 0], ["Al", "8e", 0, 0.25, 0.2047], ["Al", "16h", 0, 0.0204, 0.6683], ["S", "16h", 0, 0.0072, 0.7496], ["S", "16h", 0, 0.013, 0.078], ["S", "16h", 0, 0.0192, 0.4131]], "relaxed_in": "r²SCAN", "starting_structure": "a calculated one from the Materials Project"}, "ground_state": {"method": "r²SCAN", "program": "dft", "energy_above_hull_meV_per_atom": 0, "magnetic_order": "none"}, "notes_on_the_results": {"notes": ["The bands have a gap of 2.07 eV, against a gap of 2.07 eV without spin–orbit coupling.", "The sums count the calculated bands' states within 1.2 eV of the band edges, with BoltzTraP2's limit on the Fermi function's argument (fd._FD_XMAX) set to 60. For the second set, our script finds the mean squared velocity at each energy in bins of 0.005 meV, on up to eight randomly shifted k-meshes.", "BoltzTraP2 interpolated the bands from 412 k-points that symmetry leaves distinct, and misses further points near the edges by about 1 meV. The crystal's lattice planes lie up to 15.0 Å apart, so each k-point near a band edge was put on a line of 16 across the zone, at right angles to those planes. As a check, the sums were repeated with lines of half as many, and with a Fourier series that is smoother from one line to the next, each time with other random shifts. That changes the given tables of Seebeck coefficients and conductivities by 3% or less, with a coefficient's size taken as at least 86 μV/K and at most 500.", "The values without an axis are for grains of all orientations side by side. It can conduct under 5% as well along c as it does at best, so the coefficient there is of little use."]}, "run_times": {"this_property": ["r²SCAN+SOC single point with band energies, 3 runs (40 atoms, 25 k-points): from 72 s (bands at 12 k-points) to 2.5 min (bands at 114 k-points) on 16 vCPUs, summing to 5.3 min.", "r²SCAN+SOC single point with band energies, 2 runs (40 atoms, 25 k-points, bands at 127 k-points): 7.5 min each on 16 vCPUs (Intel Xeon).", "BoltzTraP2, band interpolation and Boltzmann transport, 3 runs (40 atoms, 21 bands): from 9 s (215 irreducible k-points) to 15 s (412 irreducible k-points) on 4 vCPUs (AMD EPYC), summing to 35 s.", "Together these used 5.4 vCPU-hours."]}}